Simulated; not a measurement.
{"formula": "LaNiIn", "space_group": "C2/m", "property": "relaxed structure and formation energy", "method": {"name": "r²SCAN", "program": "dft", "known_error": "On alloys and other crystals with few anions or none in our tests, it missed measured formation enthalpies by 0.05 eV per atom and volumes by 1.5% on average. Its competing phases and elements may have used any of our builds. Put on one zero, their energies agreed within 0.13 meV per atom in nine of ten, but about one magnetic run in fifty ended in another state."}, "notes": ["A learned potential took the relaxation's first steps, and DFT finished it. No distortion of lower symmetry was looked for, except any that an order of spins or orbitals brings, so the crystal may be unstable against one.", "The hull is built from a list of measured and predicted phases of these elements, in the same method. Most of those were relaxed by a learned potential and then loosely by DFT, which in a few left the potential's cell as it was.", "In our tests the cohesive energies of 22 transition metals missed by 0.4 eV per atom on average, and a compound carries its elements' errors in proportion.", "The states at the Fermi level are averaged over about 0.1 eV.", "The formation energy is relative to double hcp La, ferromagnetic fcc Ni and tetragonal In."], "structure": {"cell": {"a": 11.88, "b": 4.552, "c": 5.168, "beta": 101.25}, "sites": [["La", "4i", 0.1299, 0, 0.3126], ["Ni", "4i", 0.206, 0, 0.8649], ["In", "4i", 0.4111, 0, 0.1966]], "relaxed_in": "r²SCAN", "before_relaxation": {"source": "a calculated one from the Open Quantum Materials Database", "space_group": "C2/m", "cell": {"a": 11.949, "b": 4.537, "c": 5.219, "beta": 100.89}, "sites": [["La", "4i", 0.1301, 0, 0.3105], ["Ni", "4i", 0.2092, 0, 0.8613], ["In", "4i", 0.412, 0, 0.2009]]}}, "values": {"formation_energy_eV_per_atom": -0.543, "energy_above_hull_meV_per_atom": 0, "cohesive_energy_eV_per_atom": 4.2, "band_gap_eV": 0.0, "states_at_fermi_level_per_eV_per_atom": 0.53, "unenhanced_sommerfeld_coefficient_mJ_per_K2_per_mol_of_atoms": 1.24, "density_g_per_cm3": 7.57, "volume_Å3_per_atom": 22.84, "magnetic_order": "none", "dimensions_of_bonding": 3, "is_polar": false, "nearest_neighbours_Å": {"La–Ni": 2.64, "Ni–In": 2.65}, "neighbours": {"La": "4 Ni (1 at 2.64, 1 at 2.82 and 2 at 3.24 Å, the nearest two 142° apart), 7 In (2 at 3.42, 2 at 3.44 and 3 at 3.51 Å) and 4 La (2 at 3.86, 1 at 3.95 and 1 at 4.01 Å) [1 more Ni at 3.92 Å]", "Ni": "4 La (1 at 2.64, 1 at 2.82 and 2 at 3.24 Å), 3 In (2 at 2.65 and 1 at 2.69 Å) and 2 Ni at 2.77 Å", "In": "3 Ni (2 at 2.65 and 1 at 2.69 Å), 2 In at 3.20 and 3.42 Å and 7 La (2 at 3.42, 2 at 3.44 and 3 at 3.51 Å)"}, "lowest_mixture_of_other_formulas": [{"formula": "La3Ni2In3", "space_group": "C2/m", "share_of_atoms": 0.667, "formation_energy_eV_per_atom": -0.55, "structure_is_from": "OQMD"}, {"formula": "LaNi2In", "space_group": "Pmma", "share_of_atoms": 0.333, "formation_energy_eV_per_atom": -0.423, "structure_is_from": "the Materials Project"}], "energy_above_that_mixture_meV_per_atom": -36}, "notes_on_the_results": {"notes": ["Another structure of this formula, one from the Materials Project in space group P-62m, lies 43 meV per atom above the crystal.", "The relaxed crystal is itself among the listed phases, one from OQMD.", "No lower state came from starting with parallel or opposed spins."]}, "run_times": {"relaxation_and_ground_state": ["The learned potential PET-OMat, first guess at the structure, which DFT may not use (6 atoms): 8 s on 4 vCPUs (AMD EPYC).", "r²SCAN single point, 8 runs (6 atoms): from 11 s (75 k-points, spin-polarised) to 33 s (720 k-points) on 4 vCPUs (AMD EPYC), summing to 2.6 min.", "r²SCAN single point, 4 runs (12 atoms, 120 k-points, spin-polarised, light settings): 10 to 13 s each on 16 vCPUs (AMD EPYC), summing to 44 s.", "r²SCAN relaxation (6 atoms, 288 k-points, 6 steps): 16 s on 16 vCPUs (AMD EPYC).", "r²SCAN single point with band energies (6 atoms, 360 k-points, bands at 488 k-points): 12 s on 16 vCPUs (AMD EPYC).", "Together these used 30 vCPU-minutes."]}}